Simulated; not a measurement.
{"material": "amorphous SiO₂/largely crystalline HfO₂ with an oxide layer of 50% Tb and 50% Tm", "family": "dipole layers between amorphous silica and largely crystalline hafnia", "design": {"dopant": "Tb", "codopant": "Tm", "share": 50}, "added_cations_1e14_per_cm2": {"Tb": 3.63, "Tm": 3.63}, "method": "Learned potentials made this structure. NEP89 quenched the two films, and PET-MAD relaxed them, and then, with every mass set to 25 u, melted the middle of the stack at 5000 K, held it at 3200 K for 4.5 ps, cooled it to 1400 K in 9 ps and then to 100 K, and relaxed it. r²SCAN in our DFT code at 500 eV (PAW, Γ point, dipole correction) then relaxed it for up to 12 steps, towards 0.12 eV/Å. Atoms tagged 0 stayed where the potentials put them, and those tagged 2 moved as one body. The undoped stacks' and crystalline oxides' values were calculated beforehand in our DFT code, with the same PAW files. A threshold shift is the vacuum step of a blank, which is the same stack with a layer of HfO₂, less this stack's. The learned potential is poor for open 4f shells, so it melted Y in place of Tb, and only the DFT relaxation tells the two apart. There Tb is trivalent, with its 4f electrons held in the core, so their levels are left out of the gap. The learned potential is poor for open 4f shells, so it melted Lu in place of Tm, and only the DFT relaxation tells the two apart. There Tm is trivalent, with its 4f electrons held in the core, so their levels are left out of the gap.", "check_against_measurements": "This method missed its check: for six elements, differences between mean shifts were 0.32 V off, where 0.25 was allowed and predicting no change gives 0.44. That supports a large change's direction, and not its size. The other quantities are unchecked. No measured shift was compared for Tb. No measured shift was compared for Tm.", "limits": "There is no silicon channel, gate metal or fixed charge, and the layer was put at the interface by hand. The potentials have no explicit long-range electrostatics. PET-MAD's energies favour large dipoles more than r²SCAN's do, so it probably exaggerates differences between layers. The slab's free faces can set its gap. The melt's height is fixed by an assumed volume for each oxide, which the added thickness mostly repeats.", "note": "This is one small glass. Its step scatters from glass to glass by 0.6 to 1.2 V, depending on the layer, so only the mean of many is a prediction. A state's shares are as our DFT code divides it among the atoms, and another division would give other shares.", "caution": "Some of these results are doubtful; see the notes after them.", "zero_of_the_shifts": "The blank only adds HfO₂ to HfO₂, which should shift nothing, yet its vacuum step lies 0.26 ± 0.05 V from that of the stack with no layer, for an unknown cause. So the zero of these shifts is unsure by about that much, and those from the blank were mostly more negative than the measured ones.", "threshold_shift_of_all_cells_V": {"mean": -0.295, "standard_error": 0.077, "cells": 128, "mean_from_the_stack_with_no_layer": -0.03}, "r2SCAN": {"vacuum_step_hafnia_less_silica_eV": -0.585, "slab_gap_eV": 4.158, "highest_filled_state_shares": {"O": 0.96, "Si": 0.0, "Hf": 0.04, "Tm": 0.0, "Tb": 0.0}, "lowest_empty_state_shares": {"O": 0.58, "Si": 0.02, "Hf": 0.31, "Tm": 0.05, "Tb": 0.04}, "threshold_shift_V": -0.71, "largest_force_left_eV_per_angstrom": 0.117, "dopants": {"Tb": {"effective_coordination_number": 5.34, "oxygen_bond_angstrom": 2.27, "share_of_its_oxygens_on_Si": 0.55, "share_of_its_oxygens_on_Hf": 0.55}, "Tm": {"effective_coordination_number": 5.47, "oxygen_bond_angstrom": 2.235, "share_of_its_oxygens_on_Si": 0.44, "share_of_its_oxygens_on_Hf": 0.5}}, "Si_O_Si_bridges": 41, "oxygens_on_one_Si": 14, "O_O_bonds": 0}, "structure_from_the_learned_potentials": {"cell_angstrom": [10.5, 10.5, 29.0], "elements": "O O Si O O O O Si O O O Si O O O Si O Si Si O O O O O O O Si O Si Si O O O Si O O Si O Si O Si O O O O Si O O Si O Si O O O O Si O O Si O O Si Si O O Si Si O Si Si O O O O Hf O O O O O O O O O Hf Hf O Hf Hf O O Hf O Hf O O O Hf O Hf Hf O O O O O O Hf Hf O O O Hf Hf O O Hf O Hf O O Hf O O O Hf O O O O Hf Hf O Hf O O O Hf O O O O Hf Hf O Tm Tb O O Tb Tb Tb O O O O Tm O Tm O Tm O O O", "tags": "10001001100001100100101100100110101011111001100111110011100001001111001122121112221222121112211211212121222122111212121122221221111222112111212111111111111111111111", "positions_angstrom": [[6.314, 8.538, 9.88], [10.329, 9.98, 5.467], [3.38, 1.358, 6.17], [6.757, 5.049, 8.364], [0.771, 9.387, 9.965], [6.169, 8.656, 5.666], [4.841, 9.188, 7.849], [0.83, 8.086, 13.988], [6.451, 3.37, 12.687], [3.032, 5.545, 5.242], [8.821, 7.913, 5.543], [7.364, 7.682, 6.21], [7.902, 3.769, 6.395], [8.603, 7.321, 10.362], [2.844, 2.64, 10.401], [0.332, 0.782, 6.285], [10.494, 8.426, 7.575], [3.983, 2.188, 9.244], [10.331, 9.633, 8.664], [9.469, 2.91, 8.391], [0.684, 1.581, 15.531], [4.723, 3.605, 8.991], [4.759, 6.464, 8.651], [4.93, 1.137, 9.942], [10.488, 4.592, 6.687], [1.016, 7.548, 5.276], [9.962, 3.774, 9.655], [3.54, 8.05, 5.904], [9.413, 3.357, 6.83], [6.235, 4.916, 12.268], [8.292, 4.815, 17.851], [0.295, 0.471, 7.888], [10.176, 2.736, 10.848], [10.304, 8.426, 5.945], [2.665, 9.69, 11.926], [1.853, 0.997, 5.849], [1.118, 9.653, 11.541], [7.646, 5.786, 12.299], [2.864, 3.342, 11.88], [8.615, 2.09, 15.848], [0.143, 2.078, 12.223], [9.912, 2.078, 5.963], [6.963, 6.157, 5.906], [5.571, 5.233, 10.807], [0.798, 4.606, 9.162], [3.625, 4.202, 6.008], [1.872, 6.428, 7.407], [2.321, 7.302, 13.885], [7.848, 8.303, 9.318], [3.878, 8.222, 10.229], [5.398, 5.042, 9.204], [0.773, 9.415, 14.903], [3.558, 1.579, 7.777], [3.666, 2.724, 5.318], [2.79, 4.956, 12.004], [4.928, 8.052, 9.042], [1.457, 2.956, 12.684], [4.324, 0.111, 5.703], [2.386, 6.914, 5.923], [5.187, 4.408, 6.375], [7.48, 7.823, 7.809], [8.941, 5.961, 11.231], [4.714, 9.126, 6.248], [2.556, 3.998, 7.231], [10.281, 5.767, 12.04], [9.961, 2.555, 15.069], [5.457, 2.275, 13.451], [0.425, 0.546, 11.959], [6.7, 4.818, 6.752], [1.29, 4.928, 7.643], [8.8, 4.785, 10.122], [8.769, 9.632, 9.17], [6.275, 5.868, 23.694], [1.025, 8.622, 21.934], [2.844, 3.82, 16.974], [1.017, 5.895, 21.742], [0.039, 6.791, 18.324], [2.595, 4.838, 15.297], [1.218, 4.269, 17.984], [4.529, 8.624, 21.922], [4.528, 0.649, 21.737], [6.276, 0.618, 23.69], [5.071, 7.667, 18.893], [2.773, 5.87, 23.688], [9.778, 9.742, 22.231], [8.023, 1.905, 23.327], [9.745, 1.893, 19.489], [8.024, 7.154, 23.324], [0.758, 0.655, 19.634], [2.869, 4.523, 20.101], [5.694, 2.308, 15.052], [4.525, 1.907, 23.32], [4.524, 3.373, 21.931], [4.892, 1.268, 16.974], [9.781, 4.853, 20.16], [9.775, 8.307, 23.759], [2.81, 1.647, 17.281], [7.941, 1.041, 19.518], [6.273, 8.31, 23.746], [4.351, 5.801, 19.558], [4.525, 7.159, 23.315], [6.617, 9.982, 20.027], [6.273, 3.06, 23.755], [6.221, 4.972, 19.962], [1.021, 3.37, 21.931], [9.772, 5.865, 23.694], [8.031, 8.619, 21.933], [9.704, 8.592, 18.33], [9.77, 4.489, 22.224], [9.772, 3.058, 23.752], [7.596, 5.492, 15.425], [4.811, 3.283, 17.215], [8.05, 5.721, 19.561], [2.772, 4.49, 22.224], [9.906, 9.774, 20.1], [2.778, 8.309, 23.745], [3.278, 8.731, 18.782], [9.778, 0.617, 23.703], [1.896, 0.081, 16.166], [2.601, 7.042, 19.648], [2.772, 3.059, 23.751], [2.778, 9.742, 22.22], [8.03, 0.644, 21.746], [4.526, 5.894, 21.738], [0.673, 10.14, 17.837], [1.023, 1.906, 23.323], [2.779, 0.618, 23.688], [3.838, 0.12, 15.43], [3.748, 5.596, 17.608], [7.445, 9.107, 14.264], [5.474, 9.641, 14.551], [6.275, 4.491, 22.225], [8.021, 3.366, 21.931], [1.022, 7.156, 23.323], [5.128, 8.502, 12.894], [4.644, 10.169, 18.236], [8.022, 5.894, 21.742], [1.106, 5.51, 19.523], [6.374, 10.252, 16.373], [2.476, 10.009, 20.044], [1.02, 0.647, 21.742], [7.92, 7.64, 18.966], [6.282, 9.742, 22.22], [6.427, 9.115, 18.296], [5.296, 5.758, 13.275], [9.487, 5.924, 16.338], [3.709, 7.025, 12.123], [6.699, 1.862, 18.222], [0.416, 8.494, 12.464], [7.008, 3.596, 16.562], [4.708, 10.078, 11.315], [8.568, 10.213, 15.709], [4.003, 2.705, 12.842], [9.637, 2.226, 13.469], [10.491, 6.84, 14.601], [2.613, 8.562, 16.919], [6.874, 7.0, 14.214], [5.262, 7.776, 15.47], [3.423, 6.846, 15.873], [5.642, 0.702, 13.054], [1.077, 5.134, 13.642], [10.292, 4.14, 15.161], [9.061, 8.203, 16.504], [8.307, 10.175, 18.04]]}, "structure_after_r2SCAN": {"cell_angstrom": [10.5, 10.5, 29.0], "elements": "O O Si O O O O Si O O O Si O O O Si O Si Si O O O O O O O Si O Si Si O O O Si O O Si O Si O Si O O O O Si O O Si O Si O O O O Si O O Si O O Si Si O O Si Si O Si Si O O O O Hf O O O O O O O O O Hf Hf O Hf Hf O O Hf O Hf O O O Hf O Hf Hf O O O O O O Hf Hf O O O Hf Hf O O Hf O Hf O O Hf O O O Hf O O O O Hf Hf O Hf O O O Hf O O O O Hf Hf O Tm Tb O O Tb Tb Tb O O O O Tm O Tm O Tm O O O", "tags": "10001001100001100100101100100110101011111001100111110011100001001111001122121112221222121112211211212121222122111212121122221221111222112111212111111111111111111111", "positions_angstrom": [[6.336, 8.502, 9.901], [10.329, 9.98, 5.467], [3.38, 1.358, 6.17], [6.757, 5.049, 8.364], [0.762, 9.463, 9.956], [6.169, 8.656, 5.666], [4.841, 9.188, 7.849], [0.982, 8.09, 13.853], [6.51, 3.408, 12.628], [3.032, 5.545, 5.242], [8.821, 7.913, 5.543], [7.364, 7.682, 6.21], [7.902, 3.769, 6.395], [8.672, 7.317, 10.305], [2.836, 2.565, 10.333], [0.332, 0.782, 6.285], [10.494, 8.426, 7.575], [4.024, 2.164, 9.225], [10.331, 9.633, 8.664], [9.469, 2.91, 8.391], [0.148, 1.342, 15.462], [4.723, 3.605, 8.991], [4.736, 6.491, 8.724], [5.032, 1.145, 9.876], [10.488, 4.592, 6.687], [1.016, 7.548, 5.276], [9.983, 3.774, 9.642], [3.54, 8.05, 5.904], [9.413, 3.357, 6.83], [6.322, 4.96, 12.26], [8.2, 5.148, 17.85], [0.295, 0.471, 7.888], [10.275, 2.718, 10.788], [10.304, 8.426, 5.945], [2.517, 10.197, 11.849], [1.853, 0.997, 5.849], [1.015, 9.794, 11.531], [7.706, 5.85, 12.258], [2.848, 3.239, 11.818], [8.373, 2.453, 15.708], [0.073, 2.086, 12.216], [9.912, 2.078, 5.963], [6.963, 6.157, 5.906], [5.585, 5.266, 10.82], [0.803, 4.629, 9.16], [3.625, 4.202, 6.008], [1.872, 6.428, 7.407], [2.433, 7.27, 13.7], [7.857, 8.305, 9.311], [3.87, 8.33, 10.271], [5.395, 5.048, 9.209], [1.095, 9.472, 14.64], [3.558, 1.579, 7.777], [3.666, 2.724, 5.318], [2.784, 4.85, 11.964], [4.925, 8.1, 9.087], [1.491, 2.8, 12.675], [4.324, 0.111, 5.703], [2.386, 6.914, 5.923], [5.187, 4.408, 6.375], [7.48, 7.823, 7.809], [9.0, 5.977, 11.198], [4.714, 9.126, 6.248], [2.556, 3.998, 7.231], [10.334, 5.776, 12.012], [9.807, 2.689, 15.012], [5.492, 2.353, 13.406], [0.047, 0.5, 12.041], [6.7, 4.818, 6.752], [1.29, 4.928, 7.643], [8.814, 4.762, 10.137], [8.764, 9.64, 9.149], [6.153, 6.348, 23.636], [0.903, 9.102, 21.876], [2.744, 4.152, 16.947], [0.895, 6.375, 21.684], [-0.379, 7.111, 18.529], [2.701, 5.009, 15.217], [1.048, 5.015, 17.707], [4.407, 9.104, 21.864], [4.406, 1.129, 21.679], [6.154, 1.098, 23.632], [4.848, 8.134, 18.875], [2.651, 6.35, 23.63], [9.656, 10.222, 22.173], [7.902, 2.385, 23.269], [9.717, 2.271, 19.273], [7.902, 7.634, 23.266], [0.679, 1.013, 19.594], [2.732, 4.936, 20.005], [5.575, 2.569, 14.996], [4.403, 2.387, 23.262], [4.402, 3.853, 21.873], [4.742, 1.59, 16.793], [9.667, 5.18, 20.129], [9.653, 8.787, 23.701], [2.6, 2.028, 16.904], [7.902, 1.419, 19.417], [6.151, 8.79, 23.688], [4.25, 6.25, 19.499], [4.403, 7.639, 23.257], [6.494, 10.438, 19.956], [6.151, 3.54, 23.697], [6.123, 5.479, 19.881], [0.899, 3.85, 21.873], [9.65, 6.345, 23.636], [7.909, 9.099, 21.876], [9.563, 8.986, 18.259], [9.648, 4.969, 22.166], [9.65, 3.538, 23.694], [7.833, 5.702, 15.379], [4.682, 3.568, 17.177], [8.0, 6.178, 19.478], [2.65, 4.97, 22.166], [9.739, 10.233, 20.033], [2.656, 8.789, 23.687], [3.046, 9.161, 18.693], [9.656, 1.097, 23.645], [1.838, 0.192, 16.022], [2.389, 7.455, 19.517], [2.65, 3.539, 23.693], [2.656, 10.222, 22.162], [7.909, 1.124, 21.688], [4.404, 6.374, 21.68], [0.836, 10.293, 17.904], [0.901, 2.386, 23.265], [2.658, 1.098, 23.63], [3.772, 0.326, 15.295], [3.744, 5.911, 17.563], [7.406, 9.258, 14.252], [5.438, 9.741, 14.55], [6.153, 4.971, 22.167], [7.9, 3.846, 21.873], [0.9, 7.636, 23.265], [5.003, 8.585, 12.914], [4.425, 10.587, 18.124], [7.9, 6.374, 21.684], [0.968, 5.919, 19.51], [6.256, 10.533, 16.312], [2.423, 10.463, 20.043], [0.898, 1.127, 21.684], [7.688, 8.067, 18.774], [6.16, 10.222, 22.162], [6.241, 9.538, 18.268], [5.412, 5.799, 13.295], [9.701, 6.035, 16.438], [3.851, 6.9, 12.033], [6.652, 2.196, 18.126], [0.524, 8.459, 12.337], [6.908, 3.925, 16.563], [4.577, 10.231, 11.388], [8.488, 10.543, 15.63], [4.056, 2.629, 12.693], [9.554, 2.527, 13.378], [10.666, 6.899, 14.601], [2.608, 8.798, 16.766], [6.98, 7.138, 14.202], [5.354, 7.888, 15.494], [3.453, 7.066, 15.788], [5.756, 0.78, 13.098], [1.145, 5.123, 13.603], [10.473, 4.144, 15.228], [9.314, 8.609, 16.381], [8.214, 10.534, 17.924]]}, "notes_on_the_results": {"known_limit": "Where our DFT code holds a lanthanide's 4f shell in the core, it uses pslibrary's PAW files with an added f projector. That projector was set by agreement with VASP, so a repeat in VASP isn't wholly independent. "}, "run_times": ["melt and quench of 2 cells with the learned potential PET-MAD, 64 runs (164 atoms): 1,967 to 5,433 s each on 4 vCPUs (AMD EPYC, Intel Xeon).", "r²SCAN relaxation in our DFT code, 128 runs (164 atoms): 155 to 978 s each on 16 vCPUs (AMD EPYC, Intel Xeon).", "HSE06 single point in our DFT code, 4 runs (164 atoms): 608 to 1,750 s each on 16 vCPUs (AMD EPYC, Intel Xeon)."]}